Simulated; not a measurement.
{"formula": "Sr2CaWO6", "space_group": "P2_1/c", "property": "surface energy and band edges", "of": {"face": "(0 1 0)", "termination": "O, with O at 0.47 Å beneath it as cut"}, "method": {"name": "r²SCAN on a slab", "program": "dft"}, "notes": ["The cut isn't flat, but goes round some atoms.", "The cut breaks 17.0 Sr–O (2.53 to 2.91 Å) and 8.5 Ca–O (2.29 to 2.31 Å) bonds per nm², for the two new faces together.", "The slab is bare and stoichiometric. A learned potential (PET-OMat) chose its cut and starting positions, from which r²SCAN relaxed it.", "The values leave out spin–orbit coupling.", "The remaining notes are on the crystal's structure and ground state.", "In a wide-gap oxide of Ti, V, Nb, Ta, Mo or W, the gap in r²SCAN is typically 0 to 15% below the measured edge of absorption, by our tests."], "caution": "Some of these results are doubtful; see the notes after them.", "structure": {"cell": {"a": 5.759, "b": 5.876, "c": 10.026, "beta": 125.22}, "sites": [["Sr", "4e", 0.2391, 0.0426, 0.7485], ["Ca", "2a", 0, 0, 0], ["W", "2d", 0.5, 0, 0.5], ["O", "4e", 0.1918, 0.1874, 0.4602], ["O", "4e", 0.2691, 0.7325, 0.4524], ["O", "4e", 0.3557, 0.0271, 0.2733]], "relaxed_in": "r²SCAN", "starting_structure": "a measured one from the Crystallography Open Database", "slab": {"atoms": 40, "thickness_A": 11.8, "surface_cell": {"a": 5.76, "b": 8.19, "gamma": 89.8}}}, "values": {"surface_energy_J_per_m2": null, "ionisation_energy_eV": null, "electron_affinity_eV": null}, "ground_state": {"method": "r²SCAN", "program": "dft", "energy_above_hull_meV_per_atom": 0, "magnetic_order": "none"}, "notes_on_the_results": {"notes": ["More than 3.5 Å below the face, neighbouring atoms move 0.7 Å against each other as the slab relaxes, so it may no longer be a piece of this crystal. So its figures are unreliable, and none is given as a value."], "on_the_method": {"known_error": "None applies, since it gives no value."}}, "run_times": {"this_property": ["The learned potential PET-OMat, first guess at the structure, which DFT may not use (20 atoms): 10 s on 4 vCPUs (Intel Xeon).", "The learned potential PET-OMat, screening and relaxations of candidate slabs, 3 runs (at most 128 atoms): from 3.6 min (1 face) to 17 min (14 faces) on 16 vCPUs (AMD EPYC), summing to 24 min.", "r²SCAN relaxation in a fixed cell, 7 runs (cell with vacuum): from 31 s (40 atoms, 6 k-points, 8 steps) to 51 s (60 atoms, 6 k-points, 8 steps) on 16 vCPUs (AMD EPYC), summing to 4.9 min.", "r²SCAN single point, 9 runs (cell with vacuum): from 23 s (40 atoms, 9 k-points) to 50 s (60 atoms, 16 k-points) on 16 vCPUs (AMD EPYC), summing to 4.8 min.", "r²SCAN single point, 5 runs: from 17 s (20 atoms, 60 k-points) to 57 s (40 atoms, 6 k-points, cell with vacuum) on 4 vCPUs (AMD EPYC), summing to 2.8 min.", "r²SCAN single point with band energies, 3 runs (60 atoms, cell with vacuum): from 83 s (12 k-points, bands at 22 k-points) to 2.0 min (16 k-points, bands at 38 k-points) on 16 vCPUs (AMD EPYC), summing to 4.8 min.", "r²SCAN single point with band energies, 2 runs (20 atoms, 24 k-points, bands at 1 k-point): 14 s each on 4 vCPUs (AMD EPYC).", "HSE06 single point with band energies (20 atoms, 24 k-points, bands at 5 k-points): 25 s on 16 vCPUs (AMD EPYC).", "HSE06 single point, 3 runs (40 atoms, cell with vacuum): from 10 min to 13 min (both of those: 6 k-points) on 16 vCPUs (AMD EPYC), summing to 34 min.", "Together these used 20 vCPU-hours.", "These runs were for 4 cuts of its faces together."]}}